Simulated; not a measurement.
{"material": "amorphous SiO₂/largely crystalline HfO₂ with an oxide layer of 75% Ta and 25% Ca", "family": "dipole layers between amorphous silica and largely crystalline hafnia", "design": {"dopant": "Ca", "codopant": "Ta", "share": 75}, "added_cations_1e14_per_cm2": {"Ca": 1.81, "Ta": 5.44}, "method": "Learned potentials made this structure. NEP89 quenched the two films, and PET-MAD relaxed them, and then, with every mass set to 25 u, melted the middle of the stack at 5000 K, held it at 3200 K for 4.5 ps, cooled it to 1400 K in 9 ps and then to 100 K, and relaxed it. r²SCAN at 500 eV (PAW, Γ point, dipole correction) then relaxed it for up to 12 steps, towards 0.12 eV/Å. Atoms tagged 0 stayed where the potentials put them, and those tagged 2 moved as one body. The undoped stacks' and crystalline oxides' values were calculated beforehand in the DFT code, with the same PAW files. A threshold shift is the vacuum step of a blank, which is the same stack with a layer of HfO₂, less this stack's.", "check_against_measurements": "This method missed its check: for six elements, differences between mean shifts were 0.32 V off, where 0.25 was allowed and predicting no change gives 0.44. That supports a large change's direction, and not its size. The other quantities are unchecked. No measured shift was compared for Ca.", "limits": "There is no silicon channel, gate metal or fixed charge, and the layer was put at the interface by hand. The potentials have no explicit long-range electrostatics. PET-MAD's energies favour large dipoles more than r²SCAN's do, so it probably exaggerates differences between layers. The slab's free faces can set its gap. The melt's height is fixed by an assumed volume for each oxide, which the added thickness mostly repeats.", "note": "This is one small glass. Its step scatters from glass to glass by 0.6 to 1.2 V, depending on the layer, so only the mean of many is a prediction. A state's shares are as the DFT code divides it among the atoms, and another division would give other shares.", "zero_of_the_shifts": "The blank only adds HfO₂ to HfO₂, which should shift nothing, yet its vacuum step lies 0.26 ± 0.05 V from that of the stack with no layer, for an unknown cause. So the zero of these shifts is unsure by about that much, and those from the blank were mostly more negative than the measured ones.", "threshold_shift_of_all_cells_V": {"mean": -0.268, "standard_error": 0.07, "cells": 128, "mean_from_the_stack_with_no_layer": -0.003}, "r2SCAN": {"vacuum_step_hafnia_less_silica_eV": -0.203, "slab_gap_eV": 3.78, "highest_filled_state_shares": {"O": 0.95, "Si": 0.0, "Hf": 0.05, "Ca": 0.0, "Ta": 0.0}, "lowest_empty_state_shares": {"O": 0.36, "Si": 0.01, "Hf": 0.05, "Ca": 0.01, "Ta": 0.57}, "threshold_shift_V": -0.565, "largest_force_left_eV_per_angstrom": 0.096, "dopants": {"Ca": {"effective_coordination_number": 4.72, "oxygen_bond_angstrom": 2.364, "share_of_its_oxygens_on_Si": 0.55, "share_of_its_oxygens_on_Hf": 0.18}, "Ta": {"effective_coordination_number": 5.01, "oxygen_bond_angstrom": 1.934, "share_of_its_oxygens_on_Si": 0.24, "share_of_its_oxygens_on_Hf": 0.56}}, "Si_O_Si_bridges": 44, "oxygens_on_one_Si": 8, "O_O_bonds": 0}, "structure_from_the_learned_potentials": {"cell_angstrom": [10.5, 10.5, 30.0], "elements": "O Si Si O O Si Si O O Si O O O O O O Si Si O O O O O Si O O O O O Si O O Si Si Si O O O O O Si O Si O O Si O Si O O O O O O Si Si Si O Si O Si O O O O O Si Si Si O O O O O Hf O O O O O Hf O Hf O Hf O O O O Hf O O O O O Hf O Hf Hf O Hf O O Hf Hf O O O O Hf O O Hf O O Hf Hf O Hf Hf O Hf Hf O O O Hf O O O O Hf O Hf O O Hf Hf O O O O O O Ca Ca O O O Ta O O O O O O Ta O O O O O O Ta O Ta Ta Ta O", "tags": "1000100101101101111100110000111110100111001011001001100111001011001001112222122121212212112222211222212112121122122112121111112121122112221111111111111111111111111111111", "positions_angstrom": [[0.817, 3.666, 10.84], [0.858, 0.258, 6.841], [0.683, 7.931, 6.493], [0.767, 7.976, 8.123], [2.154, 2.332, 12.99], [5.648, 7.048, 6.748], [1.409, 3.101, 6.906], [7.814, 4.997, 11.773], [6.904, 7.275, 5.695], [1.194, 1.23, 12.42], [8.395, 10.063, 12.027], [8.52, 2.298, 8.368], [1.702, 10.219, 12.855], [4.053, 9.667, 11.485], [2.857, 6.079, 8.213], [4.185, 7.181, 10.229], [1.009, 5.031, 11.656], [3.614, 0.065, 15.674], [8.267, 7.634, 11.32], [1.97, 8.65, 10.264], [10.346, 3.455, 6.648], [1.143, 9.414, 5.959], [10.162, 1.242, 12.931], [8.427, 9.14, 10.695], [4.306, 6.373, 6.092], [8.108, 4.556, 7.147], [7.948, 8.412, 7.78], [8.141, 2.042, 5.895], [2.845, 7.992, 12.648], [7.331, 2.432, 9.515], [5.529, 3.415, 11.734], [2.315, 5.68, 10.905], [4.795, 3.091, 10.285], [8.178, 8.204, 6.159], [3.198, 9.63, 12.902], [1.36, 10.481, 8.364], [1.685, 6.778, 5.965], [1.147, 1.193, 10.749], [7.046, 9.456, 9.808], [10.254, 6.062, 11.361], [8.206, 0.493, 6.449], [6.148, 6.028, 7.896], [7.159, 3.516, 12.059], [6.993, 0.261, 7.544], [9.746, 3.192, 15.024], [3.317, 8.26, 11.048], [1.627, 2.932, 8.493], [8.802, 3.104, 6.972], [9.891, 9.308, 9.941], [5.395, 8.51, 7.477], [6.852, 3.969, 9.398], [7.879, 2.402, 11.052], [4.405, 4.546, 9.628], [9.749, 0.4, 6.963], [2.838, 5.842, 6.619], [1.744, 2.542, 10.076], [8.669, 6.112, 10.967], [7.322, 3.198, 13.613], [6.639, 9.308, 8.212], [1.596, 1.596, 6.273], [9.131, 0.094, 13.382], [2.412, 4.269, 6.333], [3.931, 6.234, 19.818], [5.745, 1.924, 9.535], [9.667, 7.594, 5.97], [8.064, 9.692, 5.454], [3.428, 5.812, 9.711], [0.899, 9.18, 9.214], [7.376, 5.182, 8.464], [8.463, 5.957, 9.365], [4.949, 10.288, 16.517], [3.328, 2.453, 10.429], [4.61, 6.528, 22.735], [4.28, 8.277, 24.545], [3.132, 10.028, 24.12], [7.089, 4.778, 24.499], [0.811, 5.18, 20.587], [9.534, 8.281, 24.543], [7.132, 10.031, 22.54], [1.908, 3.961, 15.901], [0.468, 1.278, 23.013], [7.781, 4.193, 16.448], [5.725, 4.777, 23.021], [3.262, 8.655, 20.071], [3.135, 3.028, 24.117], [1.837, 4.783, 24.496], [1.08, 10.072, 18.91], [7.138, 6.522, 22.538], [2.952, 3.73, 19.068], [7.211, 10.178, 20.432], [4.608, 3.028, 22.726], [4.606, 10.031, 22.735], [9.859, 6.532, 22.73], [1.836, 1.278, 24.486], [9.533, 4.783, 24.546], [2.232, 10.328, 20.544], [3.421, 1.309, 20.677], [8.388, 6.528, 24.123], [5.723, 1.28, 23.024], [9.531, 1.274, 24.541], [8.386, 3.029, 24.128], [3.774, 7.33, 17.181], [1.882, 3.032, 22.533], [10.03, 4.901, 19.102], [4.825, 7.784, 19.092], [7.138, 3.029, 22.541], [10.228, 5.087, 17.058], [9.858, 3.032, 22.737], [0.624, 1.155, 20.893], [10.2, 1.249, 19.157], [9.852, 10.028, 22.725], [7.092, 8.278, 24.491], [10.177, 8.516, 19.079], [1.882, 10.025, 22.532], [1.887, 6.528, 22.533], [7.533, 3.046, 20.433], [7.54, 6.777, 20.332], [4.277, 1.283, 24.545], [8.269, 6.277, 16.537], [3.135, 6.527, 24.121], [8.437, 4.954, 20.483], [4.496, 2.8, 20.003], [2.155, 6.738, 20.445], [8.548, 8.539, 20.4], [5.799, 4.26, 20.828], [1.319, 7.106, 18.564], [0.473, 4.782, 23.018], [6.466, 6.707, 18.699], [1.839, 8.28, 24.49], [4.161, 1.736, 18.139], [9.136, 10.139, 18.356], [8.386, 10.027, 24.122], [7.089, 1.282, 24.5], [8.902, 9.84, 16.227], [6.345, 2.6, 18.817], [4.279, 4.774, 24.54], [0.472, 8.282, 23.015], [5.721, 8.279, 23.021], [8.509, 1.176, 20.462], [6.016, 1.369, 20.967], [9.264, 3.086, 19.086], [1.052, 2.179, 17.914], [5.986, 8.254, 20.822], [0.732, 8.27, 20.876], [0.409, 7.54, 13.533], [3.65, 3.265, 14.224], [1.016, 5.057, 13.281], [7.895, 1.214, 16.904], [8.196, 0.693, 14.573], [1.804, 7.874, 16.802], [9.059, 6.697, 18.67], [6.374, 6.213, 15.86], [0.009, 8.57, 16.899], [1.535, 6.744, 15.425], [2.45, 9.495, 16.073], [6.187, 10.131, 18.714], [5.952, 1.158, 17.482], [3.077, 1.577, 15.815], [5.902, 2.225, 15.796], [9.439, 6.154, 14.884], [4.29, 4.189, 16.814], [4.062, 5.519, 14.397], [7.868, 8.292, 16.382], [0.277, 4.687, 15.211], [4.028, 10.198, 14.128], [2.698, 2.89, 17.385], [4.598, 5.838, 16.067], [7.749, 2.666, 15.429], [9.792, 9.389, 14.289]]}, "structure_after_r2SCAN": {"cell_angstrom": [10.5, 10.5, 30.0], "elements": "O Si Si O O Si Si O O Si O O O O O O Si Si O O O O O Si O O O O O Si O O Si Si Si O O O O O Si O Si O O Si O Si O O O O O O Si Si Si O Si O Si O O O O O Si Si Si O O O O O Hf O O O O O Hf O Hf O Hf O O O O Hf O O O O O Hf O Hf Hf O Hf O O Hf Hf O O O O Hf O O Hf O O Hf Hf O Hf Hf O Hf Hf O O O Hf O O O O Hf O Hf O O Hf Hf O O O O O O Ca Ca O O O Ta O O O O O O Ta O O O O O O Ta O Ta Ta Ta O", "tags": "1000100101101101111100110000111110100111001011001001100111001011001001112222122121212212112222211222212112121122122112121111112121122112221111111111111111111111111111111", "positions_angstrom": [[0.853, 3.682, 10.775], [0.858, 0.258, 6.841], [0.683, 7.931, 6.493], [0.767, 7.976, 8.123], [2.225, 2.457, 12.902], [5.648, 7.048, 6.748], [1.409, 3.101, 6.906], [7.847, 5.034, 11.747], [6.904, 7.275, 5.695], [1.346, 1.266, 12.389], [8.414, 10.103, 11.962], [8.52, 2.298, 8.368], [1.973, 10.33, 12.873], [4.123, 9.769, 11.249], [2.857, 6.079, 8.213], [4.238, 7.235, 10.128], [1.065, 5.052, 11.566], [4.002, 0.076, 15.438], [8.292, 7.648, 11.283], [1.963, 8.638, 10.269], [10.346, 3.455, 6.648], [1.143, 9.414, 5.959], [10.301, 1.202, 12.823], [8.435, 9.148, 10.665], [4.306, 6.373, 6.092], [8.108, 4.556, 7.147], [7.948, 8.412, 7.78], [8.141, 2.042, 5.895], [3.089, 8.095, 12.574], [7.368, 2.44, 9.53], [5.604, 3.417, 11.749], [2.364, 5.727, 10.852], [4.876, 3.13, 10.279], [8.178, 8.204, 6.159], [3.458, 9.734, 12.763], [1.36, 10.481, 8.364], [1.685, 6.778, 5.965], [1.279, 1.188, 10.722], [7.042, 9.457, 9.798], [10.295, 6.064, 11.289], [8.206, 0.493, 6.449], [6.148, 6.028, 7.896], [7.246, 3.544, 12.058], [6.993, 0.261, 7.544], [10.017, 3.126, 14.904], [3.392, 8.33, 10.946], [1.627, 2.932, 8.493], [8.802, 3.104, 6.972], [9.895, 9.325, 9.912], [5.395, 8.51, 7.477], [6.852, 3.969, 9.398], [7.959, 2.44, 11.042], [4.478, 4.595, 9.642], [9.749, 0.4, 6.963], [2.838, 5.842, 6.619], [1.812, 2.559, 10.063], [8.706, 6.134, 10.938], [7.501, 3.22, 13.588], [6.639, 9.308, 8.212], [1.596, 1.596, 6.273], [9.264, 0.065, 13.267], [2.412, 4.269, 6.333], [4.505, 6.29, 19.478], [5.797, 1.92, 9.555], [9.667, 7.594, 5.97], [8.064, 9.692, 5.454], [3.485, 5.845, 9.686], [0.899, 9.18, 9.214], [7.376, 5.182, 8.464], [8.474, 5.96, 9.34], [5.27, 10.217, 16.347], [3.401, 2.509, 10.387], [5.17, 6.492, 22.423], [4.84, 8.242, 24.234], [3.691, 9.992, 23.808], [7.648, 4.742, 24.188], [1.363, 5.147, 20.312], [10.093, 8.245, 24.231], [7.691, 9.996, 22.229], [2.22, 3.937, 15.693], [1.027, 1.242, 22.702], [8.059, 4.172, 16.387], [6.284, 4.742, 22.71], [3.772, 8.671, 19.638], [3.694, 2.992, 23.806], [2.396, 4.748, 24.184], [1.519, 10.038, 18.597], [7.697, 6.486, 22.227], [3.474, 3.789, 18.814], [7.784, 10.113, 20.12], [5.167, 2.992, 22.415], [5.166, 9.995, 22.424], [10.418, 6.496, 22.418], [2.395, 1.242, 24.174], [10.092, 4.748, 24.235], [2.733, 10.296, 20.223], [3.92, 1.267, 20.446], [8.947, 6.493, 23.811], [6.282, 1.245, 22.713], [10.09, 1.238, 24.23], [8.946, 2.994, 23.816], [4.197, 7.347, 16.845], [2.442, 2.996, 22.222], [10.505, 4.846, 18.916], [5.375, 7.863, 18.711], [7.697, 2.993, 22.23], [10.567, 5.019, 16.9], [10.418, 2.996, 22.426], [1.148, 1.129, 20.585], [10.654, 1.204, 18.908], [10.412, 9.993, 22.413], [7.651, 8.242, 24.18], [10.647, 8.454, 18.879], [2.442, 9.99, 22.221], [2.446, 6.492, 22.222], [8.017, 2.992, 20.141], [8.007, 6.708, 20.049], [4.836, 1.247, 24.234], [8.502, 6.255, 16.453], [3.694, 6.492, 23.809], [8.931, 4.904, 20.246], [4.963, 2.797, 19.809], [2.723, 6.706, 20.125], [9.066, 8.439, 20.241], [6.315, 4.276, 20.552], [1.785, 7.064, 18.291], [1.033, 4.747, 22.707], [7.004, 6.681, 18.308], [2.399, 8.244, 24.178], [4.548, 1.709, 17.95], [9.483, 10.053, 18.259], [8.945, 9.992, 23.81], [7.648, 1.247, 24.189], [9.226, 9.797, 16.091], [6.741, 2.59, 18.571], [4.838, 4.738, 24.229], [1.031, 8.246, 22.703], [6.28, 8.244, 22.71], [9.025, 1.157, 20.251], [6.54, 1.321, 20.657], [9.72, 3.04, 18.829], [1.517, 2.206, 17.731], [6.497, 8.198, 20.494], [1.309, 8.255, 20.579], [0.62, 7.502, 13.499], [3.899, 3.301, 13.99], [1.163, 5.099, 13.169], [8.297, 1.206, 16.822], [8.402, 0.658, 14.496], [2.208, 7.902, 16.563], [9.54, 6.666, 18.486], [6.732, 6.202, 15.491], [0.392, 8.586, 16.662], [1.88, 6.699, 15.272], [2.821, 9.482, 15.697], [6.6, 9.999, 18.48], [6.308, 1.093, 17.319], [3.47, 1.587, 15.605], [6.247, 2.116, 15.682], [9.72, 6.141, 14.812], [4.652, 4.188, 16.405], [4.369, 5.565, 14.042], [8.174, 8.286, 16.272], [0.553, 4.641, 15.087], [4.442, 10.324, 13.865], [3.144, 2.918, 17.164], [4.947, 5.865, 15.7], [8.082, 2.65, 15.358], [9.964, 9.336, 14.093]]}, "run_times": ["melt and quench of 2 cells with the learned potential PET-MAD, 64 runs (169 atoms): 2,121 to 4,996 s each on 4 vCPUs (AMD EPYC, Intel Xeon).", "r²SCAN relaxation, 128 runs (169 atoms): 104 to 1,045 s each on 16 vCPUs (AMD EPYC, Intel Xeon).", "HSE06 single point, 4 runs (169 atoms): 406 to 755 s each on 16 vCPUs (AMD EPYC)."]}